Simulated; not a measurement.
{"material": "amorphous Al₀.₇Ti₀.₃O₁N₀.₄₃ on GaN", "family": "amorphous insulators on GaN and silicon carbide", "design": {"channel": "GaN", "host": "Al", "guest": "Ti", "share": 0.3, "nitrogen": 0.3}, "what": "one periodic stack of amorphous Al₀.₇Ti₀.₃O₁N₀.₄₃ and GaN(0001), with two interfaces", "formula": "Al37Ga120Ti16H18N145O59", "method": "Quenched from the melt with the learned potential PET-MAD, and partly relaxed in r²SCAN with the channel's inner planes held. The barriers use this stack's line-up, HSE06 edges for the channel, and dielectric-dependent PBE0 edges for the vibrating glass. The channel is two mirrored halves, whose backs are capped with hydrogen and face each other across a gap.", "check_against_measurements": {"summary": "Barriers for holes were compared with 18 photoemission values from three groups, mostly of simple oxides on GaN. A change of insulator within one group's values was 0.63 eV off, against 1.03 eV for predicting no change, but among the metal oxides alone it was hardly better than predicting no change. Barriers for electrons failed the same check (1.6 eV off, no better than no change), and oxynitrides, the interface's own dipole and the other properties are unchecked.", "properties": {"barrier for holes": {"bar": "missed, with an error in a change of 0.63 eV, where 0.5 was allowed and predicting no change gives 1.03", "least_change_taken_as_resolved": "0.65 eV"}}, "failed": {"barrier for electrons": "an error in a change of 1.63 eV, against a bar of 0.50 and 1.60 for predicting no change"}}, "known_limit": "Against 12 measured cases on GaN and SiC, ten of this method's conduction edges were within about 0.8 eV, as often high as low. MgO's was about 3 eV too low, and that of an oxide of Al and Ti 1.5 eV too high. So a change in the barrier for electrons between insulators was no better than predicting none.", "caveats": ["By our own rule, a cell is partly crystallised if its cations' strongest Bragg peak is over half a perfect crystal's. Glassy ones have 0.15 to 0.4 of it, and some lie between.", "The hybrid's gaps of these glasses can miss those of real films by about 2 eV either way. Silica's is 9.9 eV against a measured 8.9 (Afanas'ev and Stesmans, 2000), and MgO's barriers on GaN are 2.3 eV for holes and 0.1 for electrons, against a measured 1.2 and 2.8 (Supardan and colleagues, 2019)."], "why_null": "On GaN, this method put the conduction edge about 3 eV too low for MgO, and 1.5 eV too high for an oxide of Al and Ti, so it gives no barrier for electrons for insulators like those.", "against_photoemission": "This very pair wasn't compared. In the check's Al₀.₆₄Ti₀.₃₆O₁.₆₈ on GaN, the insulator's conduction edge over the channel's valence edge is 1.55 eV above one group's measured value, and the barrier for holes is 0.66 eV above one group's measured value. Nitrogen moves the valence edge, and this design may miss by another amount.", "quench_ps": 13.8, "partly_crystallised": false, "strongest_bragg_peak_of_the_cations": 0.212, "barriers_ev": {"electrons": null, "holes": 0.579}, "r2scan_gap_at_one_k_point_ev": 1.019, "largest_force_left_ev_angstrom": 0.081, "structure_from_learned_potential": {"lattice_angstrom": [[9.567, 5.524, 0.0], [-9.567, 5.524, 0.0], [0.0, 0.0, 45.687]], "sites_fractional": [["Ga", 0.9994, 0.4958, 0.6119], ["Ga", 0.1611, 0.8247, 0.6108], ["Ga", 0.9946, 0.9952, 0.6152], ["Ga", 0.1642, 0.3278, 0.6119], ["Ga", 0.3368, 0.6662, 0.6131], ["Ga", 0.3255, 0.1616, 0.6127], ["Ga", 0.4986, 0.499, 0.6151], ["Ga", 0.6665, 0.8396, 0.6129], ["Ga", 0.4968, 0.9989, 0.6149], ["Ga", 0.6627, 0.33, 0.6162], ["Ga", 0.8339, 0.665, 0.6163], ["Ga", 0.8342, 0.1673, 0.6118], ["N", 0.1663, 0.6615, 0.5986], ["N", 0.3298, 0.9968, 0.5997], ["N", 0.1613, 0.1605, 0.5989], ["N", 0.3328, 0.4964, 0.6], ["N", 0.4989, 0.8356, 0.5989], ["N", 0.4966, 0.3304, 0.6013], ["N", 0.6664, 0.6678, 0.6019], ["N", 0.8337, 0.0003, 0.5988], ["N", 0.6635, 0.1658, 0.6007], ["N", 0.8296, 0.4961, 0.6015], ["N", 0.9964, 0.8297, 0.5998], ["N", 0.0011, 0.3326, 0.5981], ["Ga", 0.1671, 0.6658, 0.5564], ["Ga", 0.3335, 0.9998, 0.557], ["Ga", 0.1655, 0.1653, 0.5568], ["Ga", 0.3336, 0.4996, 0.5572], ["Ga", 0.5, 0.8341, 0.5569], ["Ga", 0.4998, 0.3332, 0.5578], ["Ga", 0.667, 0.667, 0.5581], ["Ga", 0.8339, 1.0, 0.5568], ["Ga", 0.6658, 0.1666, 0.5577], ["Ga", 0.8324, 0.4996, 0.5579], ["Ga", 0.9989, 0.8331, 0.5573], ["Ga", 0.0004, 0.3333, 0.5562], ["N", 0.0, 0.5, 0.5433], ["N", 0.1667, 0.8333, 0.5433], ["N", 0.0, 0.0, 0.5433], ["N", 0.1667, 0.3333, 0.5433], ["N", 0.3333, 0.6667, 0.5433], ["N", 0.3333, 0.1667, 0.5433], ["N", 0.5, 0.5, 0.5433], ["N", 0.6667, 0.8333, 0.5433], ["N", 0.5, 0.0, 0.5433], ["N", 0.6667, 0.3333, 0.5433], ["N", 0.8333, 0.6667, 0.5433], ["N", 0.8333, 0.1667, 0.5433], ["Ga", 0.0, 0.5, 0.5004], ["Ga", 0.1667, 0.8333, 0.5004], ["Ga", 0.0, 0.0, 0.5004], ["Ga", 0.1667, 0.3333, 0.5004], ["Ga", 0.3333, 0.6667, 0.5004], ["Ga", 0.3333, 0.1667, 0.5004], ["Ga", 0.5, 0.5, 0.5004], ["Ga", 0.6667, 0.8333, 0.5004], ["Ga", 0.5, 0.0, 0.5004], ["Ga", 0.6667, 0.3333, 0.5004], ["Ga", 0.8333, 0.6667, 0.5004], ["Ga", 0.8333, 0.1667, 0.5004], ["N", 0.1667, 0.6667, 0.4864], ["N", 0.3333, 1.0, 0.4864], ["N", 0.1667, 0.1667, 0.4864], ["N", 0.3333, 0.5, 0.4864], ["N", 0.5, 0.8333, 0.4864], ["N", 0.5, 0.3333, 0.4864], ["N", 0.6667, 0.6667, 0.4864], ["N", 0.8333, 1.0, 0.4864], ["N", 0.6667, 0.1667, 0.4864], ["N", 0.8333, 0.5, 0.4864], ["N", 0.0, 0.8333, 0.4864], ["N", 1.0, 0.3333, 0.4864], ["Ga", 0.1667, 0.6667, 0.4436], ["Ga", 0.3333, 1.0, 0.4436], ["Ga", 0.1667, 0.1667, 0.4436], ["Ga", 0.3333, 0.5, 0.4436], ["Ga", 0.5, 0.8333, 0.4436], ["Ga", 0.5, 0.3333, 0.4436], ["Ga", 0.6667, 0.6667, 0.4436], ["Ga", 0.8333, 1.0, 0.4436], ["Ga", 0.6667, 0.1667, 0.4436], ["Ga", 0.8333, 0.5, 0.4436], ["Ga", 0.0, 0.8333, 0.4436], ["Ga", 1.0, 0.3333, 0.4436], ["N", 0.0, 0.5, 0.4296], ["N", 0.1667, 0.8333, 0.4296], ["N", 0.0, 0.0, 0.4296], ["N", 0.1667, 0.3333, 0.4296], ["N", 0.3333, 0.6667, 0.4296], ["N", 0.3333, 0.1667, 0.4296], ["N", 0.5, 0.5, 0.4296], ["N", 0.6667, 0.8333, 0.4296], ["N", 0.5, 0.0, 0.4296], ["N", 0.6667, 0.3333, 0.4296], ["N", 0.8333, 0.6667, 0.4296], ["N", 0.8333, 0.1667, 0.4296], ["Ga", 0.0, 0.5, 0.3867], ["Ga", 0.1667, 0.8333, 0.3867], ["Ga", 0.0, 0.0, 0.3867], ["Ga", 0.1667, 0.3333, 0.3867], ["Ga", 0.3333, 0.6667, 0.3867], ["Ga", 0.3333, 0.1667, 0.3867], ["Ga", 0.5, 0.5, 0.3867], ["Ga", 0.6667, 0.8333, 0.3867], ["Ga", 0.5, 0.0, 0.3867], ["Ga", 0.6667, 0.3333, 0.3867], ["Ga", 0.8333, 0.6667, 0.3867], ["Ga", 0.8333, 0.1667, 0.3867], ["N", 0.1667, 0.6667, 0.3727], ["N", 0.3333, 1.0, 0.3727], ["N", 0.1667, 0.1667, 0.3727], ["N", 0.3333, 0.5, 0.3727], ["N", 0.5, 0.8333, 0.3727], ["N", 0.5, 0.3333, 0.3727], ["N", 0.6667, 0.6667, 0.3727], ["N", 0.8333, 1.0, 0.3727], ["N", 0.6667, 0.1667, 0.3727], ["N", 0.8333, 0.5, 0.3727], ["N", 0.0, 0.8333, 0.3727], ["N", 1.0, 0.3333, 0.3727], ["H", 0.3333, 1.0, 0.3504], ["H", 0.1667, 0.1667, 0.3504], ["H", 0.3333, 0.5, 0.3504], ["H", 0.5, 0.8333, 0.3504], ["H", 0.6667, 0.6667, 0.3504], ["H", 0.6667, 0.1667, 0.3504], ["H", 0.8333, 0.5, 0.3504], ["H", 0.0, 0.8333, 0.3504], ["H", 1.0, 0.3333, 0.3504], ["Ga", 0.9949, 0.5088, 0.9985], ["Ga", 0.1714, 0.8421, 0.0004], ["Ga", 0.999, 0.003, 0.0071], ["Ga", 0.167, 0.3392, 0.0], ["Ga", 0.3341, 0.6727, 0.9983], ["Ga", 0.3396, 0.1702, 0.999], ["Ga", 0.5028, 0.5113, 0.0012], ["Ga", 0.6705, 0.8414, 0.9992], ["Ga", 0.507, 0.0062, 0.0006], ["Ga", 0.6722, 0.3409, 0.9991], ["Ga", 0.8282, 0.6716, 0.0006], ["Ga", 0.8379, 0.176, 0.998], ["N", 0.1676, 0.6705, 0.0136], ["N", 0.3392, 0.0067, 0.0144], ["N", 0.1701, 0.1706, 0.0129], ["N", 0.3318, 0.5053, 0.0137], ["N", 0.4997, 0.8357, 0.0134], ["N", 0.5017, 0.3409, 0.013], ["N", 0.6656, 0.6748, 0.0156], ["N", 0.836, 0.0089, 0.0149], ["N", 0.6727, 0.1735, 0.0146], ["N", 0.8317, 0.5077, 0.0148], ["N", 0.9999, 0.8365, 0.0142], ["N", 0.0027, 0.3429, 0.0132], ["Ga", 0.1668, 0.6662, 0.0562], ["Ga", 0.3346, 0.0008, 0.0569], ["Ga", 0.1691, 0.1688, 0.0573], ["Ga", 0.3333, 0.5015, 0.0567], ["Ga", 0.4995, 0.8331, 0.0564], ["Ga", 0.5012, 0.3345, 0.0563], ["Ga", 0.6667, 0.6678, 0.0574], ["Ga", 0.8316, 0.001, 0.0576], ["Ga", 0.6678, 0.1677, 0.0567], ["Ga", 0.8331, 0.5003, 0.0569], ["Ga", 0.9999, 0.8318, 0.0576], ["Ga", 0.9997, 0.3346, 0.0562], ["N", 0.0, 0.5, 0.0709], ["N", 0.1667, 0.8333, 0.0709], ["N", 0.0, 0.0, 0.0709], ["N", 0.1667, 0.3333, 0.0709], ["N", 0.3333, 0.6667, 0.0709], ["N", 0.3333, 0.1667, 0.0709], ["N", 0.5, 0.5, 0.0709], ["N", 0.6667, 0.8333, 0.0709], ["N", 0.5, 0.0, 0.0709], ["N", 0.6667, 0.3333, 0.0709], ["N", 0.8333, 0.6667, 0.0709], ["N", 0.8333, 0.1667, 0.0709], ["Ga", 0.0, 0.5, 0.1137], ["Ga", 0.1667, 0.8333, 0.1137], ["Ga", 0.0, 0.0, 0.1137], ["Ga", 0.1667, 0.3333, 0.1137], ["Ga", 0.3333, 0.6667, 0.1137], ["Ga", 0.3333, 0.1667, 0.1137], ["Ga", 0.5, 0.5, 0.1137], ["Ga", 0.6667, 0.8333, 0.1137], ["Ga", 0.5, 0.0, 0.1137], ["Ga", 0.6667, 0.3333, 0.1137], ["Ga", 0.8333, 0.6667, 0.1137], ["Ga", 0.8333, 0.1667, 0.1137], ["N", 0.1667, 0.6667, 0.1277], ["N", 0.3333, 1.0, 0.1277], ["N", 0.1667, 0.1667, 0.1277], ["N", 0.3333, 0.5, 0.1277], ["N", 0.5, 0.8333, 0.1277], ["N", 0.5, 0.3333, 0.1277], ["N", 0.6667, 0.6667, 0.1277], ["N", 0.8333, 1.0, 0.1277], ["N", 0.6667, 0.1667, 0.1277], ["N", 0.8333, 0.5, 0.1277], ["N", 0.0, 0.8333, 0.1277], ["N", 1.0, 0.3333, 0.1277], ["Ga", 0.1667, 0.6667, 0.1705], ["Ga", 0.3333, 1.0, 0.1705], ["Ga", 0.1667, 0.1667, 0.1705], ["Ga", 0.3333, 0.5, 0.1705], ["Ga", 0.5, 0.8333, 0.1705], ["Ga", 0.5, 0.3333, 0.1705], ["Ga", 0.6667, 0.6667, 0.1705], ["Ga", 0.8333, 1.0, 0.1705], ["Ga", 0.6667, 0.1667, 0.1705], ["Ga", 0.8333, 0.5, 0.1705], ["Ga", 0.0, 0.8333, 0.1705], ["Ga", 1.0, 0.3333, 0.1705], ["N", 0.0, 0.5, 0.1846], ["N", 0.1667, 0.8333, 0.1846], ["N", 0.0, 0.0, 0.1846], ["N", 0.1667, 0.3333, 0.1846], ["N", 0.3333, 0.6667, 0.1846], ["N", 0.3333, 0.1667, 0.1846], ["N", 0.5, 0.5, 0.1846], ["N", 0.6667, 0.8333, 0.1846], ["N", 0.5, 0.0, 0.1846], ["N", 0.6667, 0.3333, 0.1846], ["N", 0.8333, 0.6667, 0.1846], ["N", 0.8333, 0.1667, 0.1846], ["Ga", 0.0, 0.5, 0.2274], ["Ga", 0.1667, 0.8333, 0.2274], ["Ga", 0.0, 0.0, 0.2274], ["Ga", 0.1667, 0.3333, 0.2274], ["Ga", 0.3333, 0.6667, 0.2274], ["Ga", 0.3333, 0.1667, 0.2274], ["Ga", 0.5, 0.5, 0.2274], ["Ga", 0.6667, 0.8333, 0.2274], ["Ga", 0.5, 0.0, 0.2274], ["Ga", 0.6667, 0.3333, 0.2274], ["Ga", 0.8333, 0.6667, 0.2274], ["Ga", 0.8333, 0.1667, 0.2274], ["N", 0.1667, 0.6667, 0.2414], ["N", 0.3333, 1.0, 0.2414], ["N", 0.1667, 0.1667, 0.2414], ["N", 0.3333, 0.5, 0.2414], ["N", 0.5, 0.8333, 0.2414], ["N", 0.5, 0.3333, 0.2414], ["N", 0.6667, 0.6667, 0.2414], ["N", 0.8333, 1.0, 0.2414], ["N", 0.6667, 0.1667, 0.2414], ["N", 0.8333, 0.5, 0.2414], ["N", 0.0, 0.8333, 0.2414], ["N", 1.0, 0.3333, 0.2414], ["H", 0.3333, 1.0, 0.2637], ["H", 0.1667, 0.1667, 0.2637], ["H", 0.3333, 0.5, 0.2637], ["H", 0.5, 0.8333, 0.2637], ["H", 0.6667, 0.6667, 0.2637], ["H", 0.6667, 0.1667, 0.2637], ["H", 0.8333, 0.5, 0.2637], ["H", 0.0, 0.8333, 0.2637], ["H", 1.0, 0.3333, 0.2637], ["Ti", 0.5439, 0.1819, 0.9426], ["Al", 0.1826, 0.6539, 0.6669], ["N", 0.0372, 0.518, 0.8583], ["Ti", 0.8508, 0.8613, 0.7336], ["O", 0.1972, 0.1622, 0.7083], ["O", 0.7846, 0.8661, 0.6974], ["Al", 0.3017, 0.1821, 0.7856], ["Al", 0.7885, 0.041, 0.7654], ["O", 0.1445, 0.0794, 0.8062], ["O", 0.4892, 0.5537, 0.9613], ["O", 0.8649, 0.4856, 0.9044], ["O", 0.7862, 0.1963, 0.7591], ["N", 0.0795, 0.367, 0.7454], ["Ti", 0.9131, 0.3722, 0.7528], ["Al", 0.0395, 0.9536, 0.8983], ["O", 0.9625, 0.2114, 0.8499], ["Al", 0.9015, 0.8229, 0.6763], ["Ti", 0.8467, 0.6153, 0.9292], ["N", 0.8621, 0.1822, 0.9568], ["O", 0.6632, 0.5709, 0.9147], ["O", 0.7641, 0.7025, 0.7586], ["Al", 0.6993, 0.6552, 0.8488], ["Al", 0.317, 0.9214, 0.7699], ["O", 0.9008, 0.3797, 0.7059], ["N", 0.9787, 0.537, 0.9574], ["O", 0.6654, 0.5473, 0.8159], ["N", 0.7829, 0.3237, 0.8229], ["O", 0.4428, 0.8949, 0.9022], ["O", 0.0781, 0.1006, 0.9256], ["O", 0.5686, 0.3438, 0.8639], ["O", 0.1444, 0.7922, 0.7575], ["N", 0.0036, 0.9904, 0.8581], ["Ti", 0.0117, 0.3293, 0.6737], ["N", 0.1219, 0.6485, 0.7057], ["Al", 0.4891, 0.6912, 0.8731], ["O", 0.4414, 0.453, 0.7063], ["Al", 0.1289, 0.8074, 0.72], ["O", 0.6782, 0.8831, 0.7476], ["O", 0.327, 0.0826, 0.7571], ["N", 0.3542, 0.6796, 0.6541], ["Al", 0.5297, 0.4417, 0.8913], ["O", 0.6731, 0.0713, 0.6949], ["Al", 0.6399, 0.6906, 0.9403], ["O", 0.491, 0.2244, 0.7013], ["Ti", 0.1827, 0.4605, 0.781], ["N", 0.9789, 0.9894, 0.6564], ["O", 0.4927, 0.4922, 0.656], ["Ti", 0.1116, 0.1719, 0.8386], ["Al", 0.0084, 0.6524, 0.7779], ["O", 0.1843, 0.6936, 0.9096], ["O", 0.5516, 0.4742, 0.7602], ["N", 0.1253, 0.8049, 0.8575], ["O", 0.2597, 0.9028, 0.8066], ["N", 0.4701, 0.9977, 0.6573], ["Al", 0.38, 0.7283, 0.9193], ["O", 0.5423, 0.7301, 0.912], ["Ti", 0.0854, 0.8867, 0.8271], ["Al", 0.1343, 0.5172, 0.891], ["Al", 0.3301, 0.1247, 0.7197], ["Al", 0.2969, 0.9726, 0.6649], ["O", 0.4371, 0.2367, 0.81], ["O", 0.0357, 0.5003, 0.6525], ["Al", 0.5896, 0.1605, 0.6788], ["N", 0.0316, 0.3684, 0.9145], ["N", 0.8634, 0.1996, 0.6524], ["Al", 0.0211, 0.221, 0.9345], ["Al", 0.3978, 0.5598, 0.6802], ["N", 0.3447, 0.5845, 0.7514], ["Al", 0.5003, 0.8472, 0.6702], ["Al", 0.7153, 0.539, 0.7414], ["Ti", 0.8357, 0.0183, 0.8664], ["O", 0.3065, 0.6732, 0.9558], ["N", 0.9524, 0.7611, 0.9058], ["Al", 0.5599, 0.0507, 0.8819], ["O", 0.6767, 0.053, 0.8549], ["Al", 0.9711, 0.639, 0.8758], ["O", 0.635, 0.3182, 0.6574], ["Al", 0.5515, 0.4024, 0.6829], ["Al", 0.3963, 0.4494, 0.743], ["Al", 0.1376, 0.1421, 0.6703], ["Ti", 0.604, 0.857, 0.8211], ["Al", 0.0914, 0.2055, 0.7331], ["O", 0.273, 0.2337, 0.8559], ["N", 0.414, 0.0408, 0.8598], ["O", 0.7083, 0.5058, 0.7039], ["N", 0.9617, 0.7963, 0.7128], ["Ti", 0.9798, 0.3842, 0.8313], ["N", 0.0443, 0.5071, 0.7878], ["O", 0.2638, 0.2872, 0.759], ["O", 0.362, 0.1639, 0.9586], ["N", 0.878, 0.5332, 0.7471], ["Ti", 0.9076, 0.5467, 0.7044], ["O", 0.662, 0.8945, 0.6517], ["Al", 0.1976, 0.5452, 0.7243], ["O", 0.2152, 0.4725, 0.692], ["O", 0.1496, 0.2931, 0.6523], ["Ti", 0.7109, 0.0145, 0.9384], ["N", 0.3798, 0.3379, 0.9138], ["O", 0.5439, 0.0289, 0.9603], ["O", 0.6446, 0.1702, 0.9103], ["O", 0.8519, 0.6713, 0.6563], ["O", 0.7875, 0.6796, 0.9617], ["O", 0.558, 0.7176, 0.7951], ["O", 0.9827, 0.1782, 0.6992], ["O", 0.9671, 0.7441, 0.8037], ["Al", 0.7072, 0.4275, 0.8371], ["O", 0.9487, 0.0482, 0.7504], ["Ti", 0.8054, 0.0413, 0.6776], ["Al", 0.4131, 0.2031, 0.8477], ["O", 0.1479, 0.352, 0.8127], ["Al", 0.6299, 0.6164, 0.786], ["O", 0.1734, 0.8049, 0.652], ["N", 0.6868, 0.8604, 0.9588], ["O", 0.5294, 0.9915, 0.8072], ["O", 0.3173, 0.5866, 0.8909], ["O", 0.2782, 0.1176, 0.6535], ["N", 0.8151, 0.0202, 0.9045], ["Al", 0.4918, 0.7792, 0.7409], ["Al", 0.3846, 0.9117, 0.8316], ["Al", 0.6945, 0.134, 0.8193], ["O", 0.1861, 0.3321, 0.959], ["Ti", 0.8799, 0.3709, 0.9335], ["O", 0.8123, 0.5902, 0.8569], ["N", 0.23, 0.0128, 0.9046], ["O", 0.1723, 0.8412, 0.9613], ["O", 0.2656, 0.9583, 0.7032], ["N", 0.6861, 0.3313, 0.9581], ["N", 0.6937, 0.8173, 0.8509], ["Al", 0.2636, 0.1605, 0.9267], ["O", 0.4307, 0.7796, 0.8438], ["O", 0.7703, 0.0307, 0.8037], ["Ti", 0.2651, 0.893, 0.8876], ["Al", 0.1483, 0.6865, 0.9478], ["Al", 0.3469, 0.4323, 0.9408], ["O", 0.42, 0.8805, 0.7495], ["O", 0.5287, 0.5589, 0.8645], ["O", 0.4808, 0.7374, 0.7019]]}, "structure_after_r2scan": {"lattice_angstrom": [[9.567, 5.524, 0.0], [-9.567, 5.524, 0.0], [0.0, 0.0, 45.687]], "sites_fractional": [["Ga", 0.0007, 0.4943, 0.6126], ["Ga", 0.1615, 0.8221, 0.6113], ["Ga", 0.9949, 0.9928, 0.6155], ["Ga", 0.1654, 0.3257, 0.6122], ["Ga", 0.3384, 0.6647, 0.6137], ["Ga", 0.3259, 0.1591, 0.613], ["Ga", 0.4996, 0.497, 0.6154], ["Ga", 0.6672, 0.8374, 0.6129], ["Ga", 0.4973, 0.9967, 0.615], ["Ga", 0.6634, 0.3283, 0.6163], ["Ga", 0.8332, 0.6636, 0.616], ["Ga", 0.8355, 0.1659, 0.6126], ["N", 0.1675, 0.6598, 0.5989], ["N", 0.33, 0.9945, 0.5998], ["N", 0.162, 0.1585, 0.5991], ["N", 0.3336, 0.4947, 0.6003], ["N", 0.4999, 0.834, 0.599], ["N", 0.497, 0.3282, 0.6014], ["N", 0.6659, 0.666, 0.6015], ["N", 0.8345, 0.9991, 0.599], ["N", 0.6648, 0.1643, 0.6009], ["N", 0.8309, 0.4945, 0.6017], ["N", 0.9977, 0.8281, 0.5999], ["N", 0.0021, 0.3312, 0.5985], ["Ga", 0.1672, 0.6656, 0.5567], ["Ga", 0.3334, 0.9995, 0.5571], ["Ga", 0.1655, 0.165, 0.5569], ["Ga", 0.3337, 0.4995, 0.5575], ["Ga", 0.5001, 0.834, 0.557], ["Ga", 0.4998, 0.3329, 0.5579], ["Ga", 0.6667, 0.6668, 0.558], ["Ga", 0.834, 0.0, 0.557], ["Ga", 0.6661, 0.1664, 0.5578], ["Ga", 0.8326, 0.4994, 0.558], ["Ga", 0.9992, 0.8331, 0.5574], ["Ga", 0.0005, 0.3332, 0.5565], ["N", 0.0, 0.5, 0.5433], ["N", 0.1667, 0.8333, 0.5433], ["N", 0.0, 0.0, 0.5433], ["N", 0.1667, 0.3333, 0.5433], ["N", 0.3333, 0.6667, 0.5433], ["N", 0.3333, 0.1667, 0.5433], ["N", 0.5, 0.5, 0.5433], ["N", 0.6667, 0.8333, 0.5433], ["N", 0.5, 0.0, 0.5433], ["N", 0.6667, 0.3333, 0.5433], ["N", 0.8333, 0.6667, 0.5433], ["N", 0.8333, 0.1667, 0.5433], ["Ga", 0.0, 0.5, 0.5004], ["Ga", 0.1667, 0.8333, 0.5004], ["Ga", 0.0, 0.0, 0.5004], ["Ga", 0.1667, 0.3333, 0.5004], ["Ga", 0.3333, 0.6667, 0.5004], ["Ga", 0.3333, 0.1667, 0.5004], ["Ga", 0.5, 0.5, 0.5004], ["Ga", 0.6667, 0.8333, 0.5004], ["Ga", 0.5, 0.0, 0.5004], ["Ga", 0.6667, 0.3333, 0.5004], ["Ga", 0.8333, 0.6667, 0.5004], ["Ga", 0.8333, 0.1667, 0.5004], ["N", 0.1667, 0.6667, 0.4864], ["N", 0.3333, 1.0, 0.4864], ["N", 0.1667, 0.1667, 0.4864], ["N", 0.3333, 0.5, 0.4864], ["N", 0.5, 0.8333, 0.4864], ["N", 0.5, 0.3333, 0.4864], ["N", 0.6667, 0.6667, 0.4864], ["N", 0.8333, 1.0, 0.4864], ["N", 0.6667, 0.1667, 0.4864], ["N", 0.8333, 0.5, 0.4864], ["N", 0.0, 0.8333, 0.4864], ["N", 1.0, 0.3333, 0.4864], ["Ga", 0.1667, 0.6667, 0.4436], ["Ga", 0.3333, 1.0, 0.4436], ["Ga", 0.1667, 0.1667, 0.4436], ["Ga", 0.3333, 0.5, 0.4436], ["Ga", 0.5, 0.8333, 0.4436], ["Ga", 0.5, 0.3333, 0.4436], ["Ga", 0.6667, 0.6667, 0.4436], ["Ga", 0.8333, 1.0, 0.4436], ["Ga", 0.6667, 0.1667, 0.4436], ["Ga", 0.8333, 0.5, 0.4436], ["Ga", 0.0, 0.8333, 0.4436], ["Ga", 1.0, 0.3333, 0.4436], ["N", 0.0, 0.5, 0.4296], ["N", 0.1667, 0.8333, 0.4296], ["N", 0.0, 0.0, 0.4296], ["N", 0.1667, 0.3333, 0.4296], ["N", 0.3333, 0.6667, 0.4296], ["N", 0.3333, 0.1667, 0.4296], ["N", 0.5, 0.5, 0.4296], ["N", 0.6667, 0.8333, 0.4296], ["N", 0.5, 0.0, 0.4296], ["N", 0.6667, 0.3333, 0.4296], ["N", 0.8333, 0.6667, 0.4296], ["N", 0.8333, 0.1667, 0.4296], ["Ga", 0.0, 0.5, 0.3867], ["Ga", 0.1667, 0.8333, 0.3867], ["Ga", 0.0, 0.0, 0.3867], ["Ga", 0.1667, 0.3333, 0.3867], ["Ga", 0.3333, 0.6667, 0.3867], ["Ga", 0.3333, 0.1667, 0.3867], ["Ga", 0.5, 0.5, 0.3867], ["Ga", 0.6667, 0.8333, 0.3867], ["Ga", 0.5, 0.0, 0.3867], ["Ga", 0.6667, 0.3333, 0.3867], ["Ga", 0.8333, 0.6667, 0.3867], ["Ga", 0.8333, 0.1667, 0.3867], ["N", 0.1667, 0.6667, 0.3727], ["N", 0.3333, 1.0, 0.3727], ["N", 0.1667, 0.1667, 0.3727], ["N", 0.3333, 0.5, 0.3727], ["N", 0.5, 0.8333, 0.3727], ["N", 0.5, 0.3333, 0.3727], ["N", 0.6667, 0.6667, 0.3727], ["N", 0.8333, 1.0, 0.3727], ["N", 0.6667, 0.1667, 0.3727], ["N", 0.8333, 0.5, 0.3727], ["N", 0.0, 0.8333, 0.3727], ["N", 1.0, 0.3333, 0.3727], ["H", 0.3333, 1.0, 0.3504], ["H", 0.1667, 0.1667, 0.3504], ["H", 0.3333, 0.5, 0.3504], ["H", 0.5, 0.8333, 0.3504], ["H", 0.6667, 0.6667, 0.3504], ["H", 0.6667, 0.1667, 0.3504], ["H", 0.8333, 0.5, 0.3504], ["H", 0.0, 0.8333, 0.3504], ["H", 1.0, 0.3333, 0.3504], ["Ga", 0.9971, 0.5066, 0.998], ["Ga", 0.1703, 0.8398, 0.0007], ["Ga", 0.0002, 0.002, 0.0068], ["Ga", 0.1688, 0.3368, 0.9977], ["Ga", 0.3349, 0.6733, 0.9994], ["Ga", 0.3401, 0.1679, 0.9998], ["Ga", 0.4997, 0.5078, 0.9995], ["Ga", 0.6695, 0.8378, 1.0], ["Ga", 0.507, 0.0045, 0.0006], ["Ga", 0.6724, 0.339, 0.9995], ["Ga", 0.8285, 0.6693, 0.0008], ["Ga", 0.8376, 0.1723, 0.999], ["N", 0.1671, 0.6692, 0.0141], ["N", 0.3393, 0.0035, 0.0148], ["N", 0.171, 0.1694, 0.013], ["N", 0.3313, 0.5036, 0.0132], ["N", 0.5015, 0.836, 0.0141], ["N", 0.5024, 0.3403, 0.0129], ["N", 0.664, 0.6701, 0.0152], ["N", 0.8357, 0.0052, 0.0152], ["N", 0.6724, 0.172, 0.0149], ["N", 0.8338, 0.5062, 0.0146], ["N", 0.9989, 0.8347, 0.0145], ["N", 0.0047, 0.3406, 0.0127], ["Ga", 0.1664, 0.6659, 0.0563], ["Ga", 0.3346, 0.0003, 0.0569], ["Ga", 0.1691, 0.169, 0.0569], ["Ga", 0.333, 0.5009, 0.0561], ["Ga", 0.4996, 0.8334, 0.0566], ["Ga", 0.5013, 0.3351, 0.056], ["Ga", 0.6659, 0.6668, 0.057], ["Ga", 0.8318, 0.0007, 0.0576], ["Ga", 0.6676, 0.1675, 0.0568], ["Ga", 0.8336, 0.5003, 0.0567], ["Ga", 0.9997, 0.8317, 0.0575], ["Ga", 0.0008, 0.3349, 0.0556], ["N", 0.0, 0.5, 0.0709], ["N", 0.1667, 0.8333, 0.0709], ["N", 0.0, 0.0, 0.0709], ["N", 0.1667, 0.3333, 0.0709], ["N", 0.3333, 0.6667, 0.0709], ["N", 0.3333, 0.1667, 0.0709], ["N", 0.5, 0.5, 0.0709], ["N", 0.6667, 0.8333, 0.0709], ["N", 0.5, 0.0, 0.0709], ["N", 0.6667, 0.3333, 0.0709], ["N", 0.8333, 0.6667, 0.0709], ["N", 0.8333, 0.1667, 0.0709], ["Ga", 0.0, 0.5, 0.1137], ["Ga", 0.1667, 0.8333, 0.1137], ["Ga", 0.0, 0.0, 0.1137], ["Ga", 0.1667, 0.3333, 0.1137], ["Ga", 0.3333, 0.6667, 0.1137], ["Ga", 0.3333, 0.1667, 0.1137], ["Ga", 0.5, 0.5, 0.1137], ["Ga", 0.6667, 0.8333, 0.1137], ["Ga", 0.5, 0.0, 0.1137], ["Ga", 0.6667, 0.3333, 0.1137], ["Ga", 0.8333, 0.6667, 0.1137], ["Ga", 0.8333, 0.1667, 0.1137], ["N", 0.1667, 0.6667, 0.1277], ["N", 0.3333, 1.0, 0.1277], ["N", 0.1667, 0.1667, 0.1277], ["N", 0.3333, 0.5, 0.1277], ["N", 0.5, 0.8333, 0.1277], ["N", 0.5, 0.3333, 0.1277], ["N", 0.6667, 0.6667, 0.1277], ["N", 0.8333, 1.0, 0.1277], ["N", 0.6667, 0.1667, 0.1277], ["N", 0.8333, 0.5, 0.1277], ["N", 0.0, 0.8333, 0.1277], ["N", 1.0, 0.3333, 0.1277], ["Ga", 0.1667, 0.6667, 0.1705], ["Ga", 0.3333, 1.0, 0.1705], ["Ga", 0.1667, 0.1667, 0.1705], ["Ga", 0.3333, 0.5, 0.1705], ["Ga", 0.5, 0.8333, 0.1705], ["Ga", 0.5, 0.3333, 0.1705], ["Ga", 0.6667, 0.6667, 0.1705], ["Ga", 0.8333, 1.0, 0.1705], ["Ga", 0.6667, 0.1667, 0.1705], ["Ga", 0.8333, 0.5, 0.1705], ["Ga", 0.0, 0.8333, 0.1705], ["Ga", 1.0, 0.3333, 0.1705], ["N", 0.0, 0.5, 0.1846], ["N", 0.1667, 0.8333, 0.1846], ["N", 0.0, 0.0, 0.1846], ["N", 0.1667, 0.3333, 0.1846], ["N", 0.3333, 0.6667, 0.1846], ["N", 0.3333, 0.1667, 0.1846], ["N", 0.5, 0.5, 0.1846], ["N", 0.6667, 0.8333, 0.1846], ["N", 0.5, 0.0, 0.1846], ["N", 0.6667, 0.3333, 0.1846], ["N", 0.8333, 0.6667, 0.1846], ["N", 0.8333, 0.1667, 0.1846], ["Ga", 0.0, 0.5, 0.2274], ["Ga", 0.1667, 0.8333, 0.2274], ["Ga", 0.0, 0.0, 0.2274], ["Ga", 0.1667, 0.3333, 0.2274], ["Ga", 0.3333, 0.6667, 0.2274], ["Ga", 0.3333, 0.1667, 0.2274], ["Ga", 0.5, 0.5, 0.2274], ["Ga", 0.6667, 0.8333, 0.2274], ["Ga", 0.5, 0.0, 0.2274], ["Ga", 0.6667, 0.3333, 0.2274], ["Ga", 0.8333, 0.6667, 0.2274], ["Ga", 0.8333, 0.1667, 0.2274], ["N", 0.1667, 0.6667, 0.2414], ["N", 0.3333, 1.0, 0.2414], ["N", 0.1667, 0.1667, 0.2414], ["N", 0.3333, 0.5, 0.2414], ["N", 0.5, 0.8333, 0.2414], ["N", 0.5, 0.3333, 0.2414], ["N", 0.6667, 0.6667, 0.2414], ["N", 0.8333, 1.0, 0.2414], ["N", 0.6667, 0.1667, 0.2414], ["N", 0.8333, 0.5, 0.2414], ["N", 0.0, 0.8333, 0.2414], ["N", 1.0, 0.3333, 0.2414], ["H", 0.3333, 1.0, 0.2637], ["H", 0.1667, 0.1667, 0.2637], ["H", 0.3333, 0.5, 0.2637], ["H", 0.5, 0.8333, 0.2637], ["H", 0.6667, 0.6667, 0.2637], ["H", 0.6667, 0.1667, 0.2637], ["H", 0.8333, 0.5, 0.2637], ["H", 0.0, 0.8333, 0.2637], ["H", 1.0, 0.3333, 0.2637], ["Ti", 0.5479, 0.1833, 0.9422], ["Al", 0.1866, 0.6497, 0.6675], ["N", 0.0641, 0.5106, 0.8615], ["Ti", 0.8569, 0.8533, 0.7344], ["O", 0.2017, 0.1571, 0.7086], ["O", 0.7901, 0.8631, 0.6986], ["Al", 0.3119, 0.1755, 0.786], ["Al", 0.7987, 0.0344, 0.7665], ["O", 0.1579, 0.0692, 0.8071], ["O", 0.4856, 0.5442, 0.9594], ["O", 0.8722, 0.476, 0.9046], ["O", 0.7967, 0.1902, 0.7616], ["N", 0.088, 0.36, 0.7456], ["Ti", 0.9234, 0.3656, 0.7543], ["Al", 0.0581, 0.9406, 0.8999], ["O", 0.9802, 0.2043, 0.8515], ["Al", 0.9014, 0.8175, 0.6765], ["Ti", 0.8542, 0.6055, 0.9299], ["N", 0.8575, 0.1653, 0.9581], ["O", 0.6743, 0.5688, 0.9142], ["O", 0.7711, 0.6935, 0.7592], ["Al", 0.7167, 0.6456, 0.8492], ["Al", 0.3211, 0.9135, 0.7697], ["O", 0.9081, 0.3712, 0.7071], ["N", 0.9865, 0.5317, 0.9567], ["O", 0.6807, 0.5367, 0.8166], ["N", 0.8054, 0.3182, 0.8255], ["O", 0.4587, 0.8903, 0.9039], ["O", 0.0864, 0.0819, 0.9267], ["O", 0.5839, 0.3398, 0.864], ["O", 0.1483, 0.7878, 0.7579], ["N", 0.0215, 0.9855, 0.8609], ["Ti", 0.018, 0.3256, 0.6744], ["N", 0.1278, 0.642, 0.7067], ["Al", 0.5442, 0.7157, 0.8729], ["O", 0.4519, 0.4524, 0.707], ["Al", 0.1323, 0.8014, 0.7202], ["O", 0.6847, 0.876, 0.7494], ["O", 0.3317, 0.0747, 0.7573], ["N", 0.3592, 0.6777, 0.6548], ["Al", 0.5403, 0.4339, 0.8916], ["O", 0.6708, 0.0595, 0.6947], ["Al", 0.6432, 0.6791, 0.9408], ["O", 0.495, 0.2193, 0.7016], ["Ti", 0.1922, 0.4539, 0.7815], ["N", 0.9788, 0.986, 0.6569], ["O", 0.4966, 0.4886, 0.6563], ["Ti", 0.1251, 0.1585, 0.8398], ["Al", 0.0171, 0.6456, 0.7786], ["O", 0.2018, 0.6862, 0.9097], ["O", 0.5589, 0.4643, 0.7611], ["N", 0.138, 0.7964, 0.8587], ["O", 0.2789, 0.8914, 0.8072], ["N", 0.4716, 0.9935, 0.6573], ["Al", 0.3905, 0.719, 0.9223], ["O", 0.554, 0.7294, 0.9112], ["Ti", 0.1025, 0.8765, 0.8281], ["Al", 0.1401, 0.4967, 0.8968], ["Al", 0.3345, 0.1189, 0.7201], ["Al", 0.2981, 0.9676, 0.6652], ["O", 0.4489, 0.2268, 0.8099], ["O", 0.0401, 0.4961, 0.653], ["Al", 0.5919, 0.1551, 0.6789], ["N", 0.0163, 0.3379, 0.9148], ["N", 0.8673, 0.197, 0.6533], ["Al", 0.001, 0.1822, 0.9322], ["Al", 0.4053, 0.558, 0.6807], ["N", 0.3546, 0.5796, 0.752], ["Al", 0.5068, 0.8469, 0.6711], ["Al", 0.7209, 0.5301, 0.7418], ["Ti", 0.8556, 0.0175, 0.8691], ["O", 0.3167, 0.6937, 0.9586], ["N", 0.9706, 0.7497, 0.9074], ["Al", 0.5754, 0.0472, 0.8831], ["O", 0.6961, 0.0477, 0.857], ["Al", 0.9874, 0.6281, 0.8772], ["O", 0.6368, 0.313, 0.6574], ["Al", 0.558, 0.3996, 0.6831], ["Al", 0.4053, 0.4436, 0.7437], ["Al", 0.1396, 0.1378, 0.6708], ["Ti", 0.6291, 0.8551, 0.8212], ["Al", 0.0972, 0.1989, 0.7336], ["O", 0.2893, 0.2275, 0.8562], ["N", 0.4309, 0.035, 0.8601], ["O", 0.7163, 0.4971, 0.7045], ["N", 0.9646, 0.7888, 0.7127], ["Ti", 0.0017, 0.3786, 0.834], ["N", 0.0557, 0.5018, 0.788], ["O", 0.2725, 0.2813, 0.7599], ["O", 0.3682, 0.1512, 0.9605], ["N", 0.8852, 0.5266, 0.7482], ["Ti", 0.9147, 0.5365, 0.7063], ["O", 0.6662, 0.8893, 0.6521], ["Al", 0.2065, 0.5397, 0.725], ["O", 0.2223, 0.468, 0.6924], ["O", 0.1532, 0.2889, 0.6525], ["Ti", 0.7066, 0.0042, 0.94], ["N", 0.3987, 0.3234, 0.9152], ["O", 0.549, 0.029, 0.9606], ["O", 0.655, 0.1682, 0.9112], ["O", 0.8434, 0.6684, 0.6556], ["O", 0.7898, 0.6718, 0.9617], ["O", 0.5723, 0.7074, 0.7977], ["O", 0.9873, 0.173, 0.6994], ["O", 0.9793, 0.7348, 0.8053], ["Al", 0.7269, 0.4207, 0.8383], ["O", 0.9565, 0.041, 0.7508], ["Ti", 0.8097, 0.0358, 0.6777], ["Al", 0.4298, 0.198, 0.8477], ["O", 0.1592, 0.347, 0.8133], ["Al", 0.6397, 0.6043, 0.7872], ["O", 0.1742, 0.7995, 0.6525], ["N", 0.679, 0.8481, 0.9594], ["O", 0.5565, 0.9859, 0.8086], ["O", 0.3069, 0.5328, 0.9102], ["O", 0.2778, 0.1111, 0.6536], ["N", 0.8331, 0.0243, 0.9073], ["Al", 0.499, 0.7737, 0.7413], ["Al", 0.409, 0.9091, 0.8318], ["Al", 0.7198, 0.13, 0.8215], ["O", 0.1901, 0.3187, 0.9576], ["Ti", 0.8798, 0.3567, 0.9336], ["O", 0.8319, 0.584, 0.8574], ["N", 0.2496, 0.0038, 0.9062], ["O", 0.1613, 0.8371, 0.9618], ["O", 0.2686, 0.9526, 0.7034], ["N", 0.6899, 0.3291, 0.9586], ["N", 0.7193, 0.8147, 0.8521], ["Al", 0.2739, 0.1518, 0.9285], ["O", 0.4585, 0.7806, 0.8467], ["O", 0.7951, 0.0259, 0.8051], ["Ti", 0.2838, 0.8871, 0.8881], ["Al", 0.1536, 0.6906, 0.9476], ["Al", 0.3419, 0.4278, 0.9358], ["O", 0.4265, 0.8736, 0.7502], ["O", 0.5431, 0.5582, 0.8653], ["O", 0.488, 0.7345, 0.7023]]}, "definitions": "The barrier for holes is the channel's valence edge less the insulator's, and that for electrons is the insulator's conduction edge less the channel's. By our own rule, the glass's valence edge passes over one filled level for every 20 anions, which in oxides usually puts it 0.2 to 0.7 eV under the highest, and with nitrogen can put it further. Its conduction edge passes over up to as many empty levels that are spread over fewer than ten atoms.", "run_times": ["r²SCAN and HSE06 on the channel's crystal (4 atoms): 11 s on 16 vCPUs (Intel Xeon).", "melt, quench and vibrations of the glass with PET-MAD, 6 runs (122 atoms): 1,726 to 3,180 s each on 4 vCPUs (AMD EPYC).", "r²SCAN relaxation of the glass in the DFT code, 6 runs (122 atoms): 132 to 579 s each on 16 vCPUs (AMD EPYC, Intel Xeon).", "levels of the glass in the DFT code, once with HSE06 and twice with dielectric-dependent PBE0, 6 runs (122 atoms): 209 to 655 s each on 16 vCPUs (AMD EPYC, Intel Xeon).", "melt and quench of the insulator on the channel with PET-MAD, 10 runs (305 atoms): 1,195 to 13,867 s each on 16 vCPUs (AMD EPYC, Intel Xeon).", "r²SCAN relaxation of the stack in the DFT code, 10 runs (395 atoms): 395 to 746 s each on 16 vCPUs (AMD EPYC, Intel Xeon)."]}